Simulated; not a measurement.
{"series": "Al0.67Sc0.33N with 6 X on cation sites and 2 anion vacancies, in a cell of 48 formula units, stress-free", "what_changes": "the element X", "about": "These values are gathered from the members' own records, and the series may have further members that aren't given here. A pair of members is compared in the methods that have both. The methods disagree on it if two put it in opposite orders, each by more than any stated margin, and it's otherwise too close to tell if one is within that margin. Signs are counted likewise. A percentage is null where the mean size is within the margin. Agreement between methods doesn't show that they're right.", "quantities": [{"quantity": "the rock salt phase's energy over the wurtzite phase's, in meV per formula unit", "methods_and_checks": ["DFT, from structures that the learned potential PET-MAD proposed. Each semilocal functional has its own relaxations, and any other method is a single point on those of r²SCAN+rVV10. Rock salt's cations are always quasi-random. The nearest checks against measurements follow, for r²SCAN+rVV10. The dopant's share past which rock salt is lower than wurtzite, against where it first appears in films: 33% off on 4 values (mark 25%). This missed our marks. It's 49% against 35 to 40% in AlScN, 37% against 58% in ZnMgO, and 19% against 30% in AlCrN."], "members": [{"member": "Mg", "r²SCAN+rVV10": 3.4, "r²SCAN": 43.6, "PBEsol": -48.8, "LDA": -71.5, "HSE06": 17.8}, {"member": "Ca", "note": "The wurtzite phase isn't kept in PBEsol and LDA.", "r²SCAN+rVV10": 82.1, "r²SCAN": 118.6, "HSE06": 98.9}, {"member": "Zn", "r²SCAN+rVV10": 72.4, "r²SCAN": 116.8, "PBEsol": 17.5, "LDA": -4.7, "HSE06": 91.2}, {"member": "Be", "r²SCAN+rVV10": 81.8, "r²SCAN": 118.1, "PBEsol": 21.1, "LDA": 1.0, "HSE06": 90.9}], "agreement": {"margin": 2.0, "all methods": {"on_each_member's_sign": {"agree": 1, "disagree": 2, "too_close_to_tell": 1}, "on_each_pair's_order": {"agree": 3, "disagree": 0, "too_close_to_tell": 3}}, "r²SCAN against r²SCAN+rVV10": {"on_each_member's_sign": {"agree": 4, "disagree": 0}, "on_each_pair's_order": {"agree": 3, "disagree": 0, "too_close_to_tell": 3}, "mean_difference": 39.3, "mean_absolute_difference_as_percent_of_the_mean_size": 65.7, "mean_absolute_difference_in_changes_between_members_as_percent_of_their_mean_size": 11.4}, "HSE06 against r²SCAN+rVV10": {"on_each_member's_sign": {"agree": 4, "disagree": 0}, "on_each_pair's_order": {"agree": 4, "disagree": 0, "too_close_to_tell": 2}, "mean_difference": 14.8, "mean_absolute_difference_as_percent_of_the_mean_size": 24.7, "mean_absolute_difference_in_changes_between_members_as_percent_of_their_mean_size": 12.8}, "PBEsol against r²SCAN+rVV10": {"on_each_member's_sign": {"agree": 2, "disagree": 1}, "on_each_pair's_order": {"agree": 3, "disagree": 0}, "mean_difference": -55.9, "mean_absolute_difference_as_percent_of_the_mean_size": 106.5, "mean_absolute_difference_in_changes_between_members_as_percent_of_their_mean_size": 10.8}, "LDA against r²SCAN+rVV10": {"on_each_member's_sign": {"agree": 0, "disagree": 2, "too_close_to_tell": 1}, "on_each_pair's_order": {"agree": 3, "disagree": 0}, "mean_difference": -77.6, "mean_absolute_difference_as_percent_of_the_mean_size": 147.7, "mean_absolute_difference_in_changes_between_members_as_percent_of_their_mean_size": 7.5}}}, {"quantity": "the wurtzite phase's gap, in eV", "methods_and_checks": ["DFT, from structures that the learned potential PET-MAD proposed. Each semilocal functional has its own relaxations, and any other method is a single point on those of r²SCAN+rVV10. The gap counts a defect's level. The nearest checks against measurements follow. The HSE06 gap, against AlScN, AlBN, AlYN and ZnMgO films: 12% off on 13 values (mark 10%); the changes are 39% off; 7 of 8 go the right way. This missed our marks."], "members": [{"member": "Mg", "r²SCAN+rVV10": 1.63, "r²SCAN": 1.75, "PBEsol": 1.28, "LDA": 1.27, "HSE06": 2.31}, {"member": "Ca", "note": "The wurtzite phase isn't kept in PBEsol and LDA.", "r²SCAN+rVV10": 2.04, "r²SCAN": 2.12, "HSE06": 2.7}, {"member": "Zn", "r²SCAN+rVV10": 1.29, "r²SCAN": 1.39, "PBEsol": 1.1, "LDA": 1.08, "HSE06": 1.99}, {"member": "Be", "r²SCAN+rVV10": 1.78, "r²SCAN": 1.85, "PBEsol": 1.42, "LDA": 1.39, "HSE06": 2.48}], "agreement": {"margin": 0.03, "all methods": {"on_each_member's_sign": {"agree": 4, "disagree": 0}, "on_each_pair's_order": {"agree": 6, "disagree": 0}}, "r²SCAN against r²SCAN+rVV10": {"on_each_member's_sign": {"agree": 4, "disagree": 0}, "on_each_pair's_order": {"agree": 6, "disagree": 0}, "mean_difference": 0.0925, "mean_absolute_difference_as_percent_of_the_mean_size": 5.5, "mean_absolute_difference_in_changes_between_members_as_percent_of_their_mean_size": 7.1}, "HSE06 against r²SCAN+rVV10": {"on_each_member's_sign": {"agree": 4, "disagree": 0}, "on_each_pair's_order": {"agree": 6, "disagree": 0}, "mean_difference": 0.685, "mean_absolute_difference_as_percent_of_the_mean_size": 40.7, "mean_absolute_difference_in_changes_between_members_as_percent_of_their_mean_size": 5.8}, "PBEsol against r²SCAN+rVV10": {"on_each_member's_sign": {"agree": 3, "disagree": 0}, "on_each_pair's_order": {"agree": 3, "disagree": 0}, "mean_difference": -0.3, "mean_absolute_difference_as_percent_of_the_mean_size": 19.1, "mean_absolute_difference_in_changes_between_members_as_percent_of_their_mean_size": 34.7}, "LDA against r²SCAN+rVV10": {"on_each_member's_sign": {"agree": 3, "disagree": 0}, "on_each_pair's_order": {"agree": 3, "disagree": 0}, "mean_difference": -0.32, "mean_absolute_difference_as_percent_of_the_mean_size": 20.4, "mean_absolute_difference_in_changes_between_members_as_percent_of_their_mean_size": 36.7}}}, {"quantity": "the barrier to uniform reversal by the layered hexagonal structure, in meV per formula unit", "methods_and_checks": ["DFT, from structures that the learned potential PET-MAD proposed. Each semilocal functional has its own relaxations, and any other method is a single point on those of r²SCAN+rVV10. A barrier is its top over the starting state, so it leaves out the larger climb from any lower structure on the way. Barriers have no measured values. The nearest checks against measurements follow, for r²SCAN+rVV10. The steepest slope of a uniform reversal's energy against its polarisation, in stress-free cells, against alloy films' coercive fields: 4.0 times as large on 9 values (mark 50%). This missed our marks. In clamped AlScN it's 6 times. Films switch by nuclei and moving walls. That slope's relative changes, against those of coercive fields: the changes are 39% off; 12 of 14 go the right way. This met our marks."], "members": [{"member": "Mg", "note": "Its own record lists a doubt. In PBEsol, the reversed state of the route by the layered hexagonal structure had 1 of its 24 columns turn back. In LDA, the reversed state of the route by the layered hexagonal structure had 1 of its 24 columns turn back. The free path reaches the same state as the route by the layered hexagonal structure over a lower top whose rows are also in step, so that band's barrier may be only an upper bound. The rest of the free path needn't be uniform, though.", "r²SCAN": 29.2, "HSE06": 24.0}, {"member": "Ca", "note": "The wurtzite phase isn't kept in PBEsol and LDA.", "r²SCAN+rVV10": 45.3, "r²SCAN": 53.0, "HSE06": 44.8}, {"member": "Zn", "r²SCAN+rVV10": 46.8, "r²SCAN": 55.9, "PBEsol": 32.1, "LDA": 26.4, "HSE06": 49.2}, {"member": "Be", "r²SCAN+rVV10": 116.6, "r²SCAN": 124.8, "PBEsol": 84.5, "LDA": 80.1, "HSE06": 118.6}]}, {"quantity": "the barrier on the lowest free path found, in meV per formula unit", "methods_and_checks": ["DFT, from structures that the learned potential PET-MAD proposed. Each semilocal functional has its own relaxations, and any other method is a single point on those of r²SCAN+rVV10. A barrier is its top over the starting state, so it leaves out the larger climb from any lower structure on the way. On a free path the rows of atoms needn't reverse in step, so its barrier depends on the cell's size. The main method is r²SCAN+rVV10. The other methods have only the saddle that is highest in the main one. Barriers have no measured values. The nearest checks against measurements follow, for r²SCAN+rVV10. The steepest slope of a uniform reversal's energy against its polarisation, in stress-free cells, against alloy films' coercive fields: 4.0 times as large on 9 values (mark 50%). This missed our marks. In clamped AlScN it's 6 times. Films switch by nuclei and moving walls. That slope's relative changes, against those of coercive fields: the changes are 39% off; 12 of 14 go the right way. This met our marks."], "members": [{"member": "Mg", "note": "Its rows are in step at its top. Its own record lists a doubt. In PBEsol and LDA no saddle was found near the free path's top, so it has no value there.", "r²SCAN+rVV10": 15.0, "r²SCAN": 16.2, "HSE06": 15.0}, {"member": "Ca", "note": "The wurtzite phase isn't kept in PBEsol and LDA.", "r²SCAN+rVV10": 32.3, "r²SCAN": 38.0, "HSE06": 32.7}, {"member": "Zn", "note": "Its own record lists a doubt. In PBEsol and LDA no saddle was found near the free path's top, so it has no value there.", "r²SCAN+rVV10": 34.4, "r²SCAN": 44.1, "HSE06": 36.8}, {"member": "Be", "r²SCAN+rVV10": 43.9, "r²SCAN": 43.0, "PBEsol": 41.0, "LDA": 41.3, "HSE06": 42.8}], "agreement": {"margin": 2.0, "all methods": {"on_each_member's_sign": {"agree": 4, "disagree": 0}, "on_each_pair's_order": {"agree": 5, "disagree": 0, "too_close_to_tell": 1}}, "r²SCAN against r²SCAN+rVV10": {"on_each_member's_sign": {"agree": 4, "disagree": 0}, "on_each_pair's_order": {"agree": 5, "disagree": 0, "too_close_to_tell": 1}, "mean_difference": 3.93, "mean_absolute_difference_as_percent_of_the_mean_size": 13.9, "mean_absolute_difference_in_changes_between_members_as_percent_of_their_mean_size": 40.9}, "HSE06 against r²SCAN+rVV10": {"on_each_member's_sign": {"agree": 4, "disagree": 0}, "on_each_pair's_order": {"agree": 6, "disagree": 0}, "mean_difference": 0.425, "mean_absolute_difference_as_percent_of_the_mean_size": 3.1, "mean_absolute_difference_in_changes_between_members_as_percent_of_their_mean_size": 12.3}}}, {"quantity": "the polarisation that reverses by the layered hexagonal structure, in μC/cm²", "methods_and_checks": ["DFT, from structures that the learned potential PET-MAD proposed. Each semilocal functional has its own relaxations, and any other method is a single point on those of r²SCAN+rVV10. The nearest checks against measurements follow, for r²SCAN+rVV10. The polarisation, against the remanent one of AlScN, AlBN, AlYN, AlGdN, GaScN and ZnMgO films: 7% off on 15 values (mark 10%); the changes are 37% off; 6 of 6 go the right way. This met our marks."], "members": [{"member": "Mg", "note": "Its own record lists a doubt. In PBEsol, the reversed state of the route by the layered hexagonal structure had 1 of its 24 columns turn back. In LDA, the reversed state of the route by the layered hexagonal structure had 1 of its 24 columns turn back.", "r²SCAN+rVV10": 80.8, "r²SCAN": 83.6}, {"member": "Ca", "note": "The wurtzite phase isn't kept in PBEsol and LDA.", "r²SCAN+rVV10": 75.2, "r²SCAN": 77.3}, {"member": "Zn", "r²SCAN+rVV10": 86.6, "r²SCAN": 88.2, "PBEsol": 84.0, "LDA": 81.7}, {"member": "Be", "r²SCAN+rVV10": 95.2, "r²SCAN": 96.1, "PBEsol": 92.3, "LDA": 91.8}], "agreement": {"margin": 0.3, "all methods": {"on_each_member's_sign": {"agree": 4, "disagree": 0}, "on_each_pair's_order": {"agree": 6, "disagree": 0}}, "r²SCAN against r²SCAN+rVV10": {"on_each_member's_sign": {"agree": 4, "disagree": 0}, "on_each_pair's_order": {"agree": 6, "disagree": 0}, "mean_difference": 1.85, "mean_absolute_difference_as_percent_of_the_mean_size": 2.2, "mean_absolute_difference_in_changes_between_members_as_percent_of_their_mean_size": 9.4}, "PBEsol against r²SCAN+rVV10": {"on_each_member's_sign": {"agree": 2, "disagree": 0}, "on_each_pair's_order": {"agree": 1, "disagree": 0}, "mean_difference": -2.75, "mean_absolute_difference_as_percent_of_the_mean_size": 3.0, "mean_absolute_difference_in_changes_between_members_as_percent_of_their_mean_size": 3.5}, "LDA against r²SCAN+rVV10": {"on_each_member's_sign": {"agree": 2, "disagree": 0}, "on_each_pair's_order": {"agree": 1, "disagree": 0}, "mean_difference": -4.15, "mean_absolute_difference_as_percent_of_the_mean_size": 4.6, "mean_absolute_difference_in_changes_between_members_as_percent_of_their_mean_size": 17.4}}}]}